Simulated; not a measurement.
{"formula": "Be2B", "space_group": "Fm-3m", "property": "the elastic constants, and the bulk, shear and Young's moduli", "method": {"name": "small strains, starting from the crystal as relaxed in PBE", "program": "our DFT code", "run_in": "PBE", "as_run": ["Our DFT code strained the relaxed crystal, in PBE."], "in_general": "The cell is strained slightly along each independent direction, its atoms are relaxed, and the elastic constants are read from the stresses, in the ground state's own method and magnetic order. The moduli are Hill's means for a dense polycrystal at 0 K. They say how a perfect crystal gives at first, and nothing of when it yields or breaks. Our DFT code, VASP or ABINIT gives the forces and stresses, and our own scripts fit the constants to them. Outside our DFT code they also relax the atoms, and they correct VASP's stress for its cutoff."}, "notes": ["Our DFT code strained the relaxed crystal, in PBE."], "values": {"bulk_modulus_in_GPa": 147, "shear_modulus_in_GPa": 113, "Young's_modulus_in_GPa": 270}, "structure": {"cell": {"a": 4.569}, "sites": [["Be", "8c", 0.25, 0.25, 0.25], ["B", "4a", 0, 0, 0]], "relaxed_in": "PBE", "starting_structure": "a measured one from the Crystallography Open Database"}, "notes_on_the_results": {"notes": ["Elastic constants in GPa (atoms relaxed under strains of about 2%): C₁₁ = 263, C₁₂ = 89.1, C₄₄ = 135.", "A polycrystal, by Hill's mean: bulk modulus 147 GPa, shear modulus 113 GPa, Young's modulus 270 GPa, Poisson's ratio 0.19."]}, "run_times": {"this_calculation": ["Our DFT code, PBE relaxation in a fixed cell for the elastic constants, 2 runs (3 atoms, 23×23×23 k-mesh, 3 steps): 5 to 6 s each on 16 vCPUs (Intel Xeon)."]}}